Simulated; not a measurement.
{"material": "amorphous SiO₂/largely crystalline HfO₂ with an oxide layer of Sm, at 3.6×10¹⁴ cations/cm²", "family": "thinner and thicker dipole layers between amorphous silica and largely crystalline hafnia", "design": {"dopant": "Sm", "codopant": null, "share": 50, "cations": 4}, "added_cations_1e14_per_cm2": {"Sm": 3.63}, "method": "Learned potentials made this structure. NEP89 quenched the two films, and PET-MAD relaxed them, and then, with every mass set to 25 u, melted the middle of the stack at 5000 K, held it at 3200 K for 4.5 ps, cooled it to 1400 K in 9 ps and then to 100 K, and relaxed it. r²SCAN in our DFT code at 500 eV (PAW, Γ point, dipole correction) then relaxed it for up to 12 steps, towards 0.12 eV/Å. Atoms tagged 0 stayed where the potentials put them, and those tagged 2 moved as one body. The undoped stacks' and crystalline oxides' values were calculated beforehand in our DFT code, with the same PAW files. A threshold shift is the vacuum step of a blank, which is the same stack with a layer of HfO₂, less this stack's. The learned potential is poor for open 4f shells, so it melted Y in place of Sm, and only the DFT relaxation tells the two apart. There Sm is trivalent, with its 4f electrons held in the core, so their levels are left out of the gap. The blank's layer has as many cations as this one. What HSE06 adds to the blank is taken from a blank with eight. No cell was tested for whether bonds still join the silica to the hafnia.", "check_against_measurements": "At this dose the method failed its check. With La, Al and Y, mean shifts from the blank were 0.165 V off, where predicting no shift gives 0.166, though the three came out in the measured order. From the stack with no layer, which wasn't the check's zero, they were 0.05 V off. The measured values were interpolated or scaled from other doses, and the other elements and quantities are unchecked at this one. No measured shift was compared for Sm.", "limits": "There is no silicon channel, gate metal or fixed charge, and the layer was put at the interface by hand. The potentials have no explicit long-range electrostatics. PET-MAD's energies favour large dipoles more than r²SCAN's do, so it probably exaggerates differences between layers. The slab's free faces can set its gap. The melt's height is fixed by an assumed volume for each oxide, which the added thickness mostly repeats.", "note": "This is one small glass. Its step scatters from glass to glass by 0.6 to 1.2 V, depending on the layer, so only the mean of many is a prediction. A state's shares are as our DFT code divides it among the atoms, and another division would give other shares.", "caution": "Some of these results are doubtful; see the notes after them.", "zero_of_the_shifts": "The blank only adds HfO₂ to HfO₂, which should shift nothing, yet its vacuum step lies 0.21 ± 0.05 V from that of the stack with no layer, for an unknown cause. So the zero of these shifts is unsure by about that much, and those from the blank were mostly more negative than the measured ones.", "threshold_shift_of_all_cells_V": {"mean": -0.344, "standard_error": 0.074, "cells": 128, "mean_from_the_stack_with_no_layer": -0.13}, "r2SCAN": {"vacuum_step_hafnia_less_silica_eV": 0.114, "slab_gap_eV": 3.785, "highest_filled_state_shares": {"O": 0.95, "Si": 0.0, "Hf": 0.03, "Sm": 0.02}, "lowest_empty_state_shares": {"O": 0.74, "Si": 0.24, "Hf": 0.0, "Sm": 0.01}, "threshold_shift_V": -1.49, "largest_force_left_eV_per_angstrom": 0.613, "dopants": {"Sm": {"effective_coordination_number": 4.59, "oxygen_bond_angstrom": 2.297, "share_of_its_oxygens_on_Si": 0.29, "share_of_its_oxygens_on_Hf": 0.71}}, "Si_O_Si_bridges": 46, "oxygens_on_one_Si": 4, "O_O_bonds": 0}, "structure_from_the_learned_potentials": {"cell_angstrom": [10.5, 10.5, 28.0], "elements": "O O O O Si O O Si O O O Si O O Si O O Si O O O O O O O O O O Si O Si O Si O O Si O Si O O O O Si O Si O O Si O O Si Si Si O O Si O O O O O Si Si O Si Si O Si Si Si O O O O O O O O O O Hf Hf Hf Hf Hf O Hf O O Hf Hf O O O O O O O O Hf O O O Hf Hf O Hf O O Hf Hf O Hf O O Hf O O O O O O Hf O O Hf Hf Hf O O Hf Hf Hf O Hf O O O O O O O O O Sm O Sm O Sm O O Sm O O", "tags": "0100001010110000100011001011011001110111011010101010100011111110001101102121212122212111221212222211221212211112222121111221121121112222111112211111111111", "positions_angstrom": [[1.927, 1.31, 7.733], [5.631, 9.858, 15.18], [3.949, 4.829, 5.962], [0.362, 1.265, 5.612], [1.901, 1.433, 6.1], [4.692, 8.739, 5.478], [8.094, 7.08, 10.106], [2.369, 4.428, 6.092], [1.372, 1.507, 12.606], [0.579, 6.617, 7.536], [0.578, 6.42, 11.866], [5.254, 5.51, 12.698], [9.398, 4.539, 7.313], [5.057, 4.369, 8.163], [8.849, 8.543, 6.158], [2.846, 0.21, 5.586], [0.237, 9.01, 11.942], [0.757, 1.27, 8.85], [10.086, 7.746, 5.437], [2.122, 8.178, 5.957], [7.582, 1.566, 13.82], [8.869, 4.964, 11.554], [7.41, 8.107, 5.525], [7.438, 3.297, 8.538], [5.463, 2.667, 10.166], [5.612, 6.641, 6.772], [4.743, 7.854, 9.543], [2.458, 7.978, 10.856], [5.364, 5.053, 6.732], [0.717, 3.895, 12.005], [4.658, 2.671, 11.567], [6.166, 9.104, 7.596], [8.04, 3.655, 7.061], [3.122, 2.987, 11.301], [0.112, 5.046, 9.635], [9.061, 8.146, 9.335], [9.86, 1.13, 8.045], [10.008, 10.15, 11.03], [4.867, 1.145, 12.193], [0.991, 2.471, 9.915], [2.357, 2.89, 5.539], [9.261, 0.608, 12.087], [7.612, 5.858, 11.04], [6.804, 4.389, 6.251], [1.545, 2.596, 11.47], [1.598, 4.3, 7.548], [4.622, 8.869, 12.027], [5.981, 8.136, 6.288], [6.92, 10.004, 12.299], [1.528, 5.65, 5.337], [5.495, 10.228, 11.572], [9.491, 1.085, 6.458], [6.105, 3.822, 9.26], [8.904, 10.156, 6.006], [3.611, 9.394, 7.784], [0.962, 7.053, 6.019], [6.781, 6.12, 12.414], [0.099, 7.776, 9.689], [8.802, 9.562, 10.071], [0.67, 0.066, 9.955], [6.542, 5.058, 10.165], [8.127, 0.191, 13.221], [4.026, 7.693, 10.982], [8.875, 8.168, 7.732], [4.966, 9.235, 8.675], [0.256, 5.11, 8.051], [4.272, 6.226, 11.591], [10.462, 5.067, 11.242], [3.306, 9.262, 6.185], [0.886, 7.8, 11.102], [5.344, 10.271, 9.919], [8.444, 2.309, 6.238], [2.504, 6.603, 22.6], [2.374, 0.5, 18.932], [2.5, 1.354, 22.603], [4.224, 10.372, 17.212], [6.002, 9.043, 22.659], [9.48, 2.769, 18.79], [4.249, 1.394, 20.649], [0.294, 8.386, 17.236], [9.503, 5.232, 21.129], [4.252, 2.647, 22.233], [0.753, 7.896, 22.231], [9.618, 4.116, 17.242], [7.751, 7.896, 22.231], [0.318, 0.395, 16.654], [0.956, 6.789, 18.411], [9.439, 0.18, 19.004], [7.751, 1.396, 20.648], [0.752, 2.646, 22.232], [0.533, 1.377, 18.537], [2.503, 9.044, 22.663], [4.969, 7.716, 16.664], [0.754, 4.117, 20.843], [0.748, 1.395, 20.647], [2.503, 3.795, 22.661], [9.501, 6.6, 22.601], [7.749, 6.646, 20.646], [0.825, 5.47, 16.906], [2.162, 9.509, 16.719], [6.0, 6.603, 22.601], [9.502, 3.792, 22.654], [6.012, 7.95, 18.849], [2.505, 10.482, 21.134], [9.246, 9.542, 16.373], [6.002, 1.354, 22.603], [6.002, 5.232, 21.13], [5.732, 3.194, 15.446], [9.527, 5.788, 18.856], [7.604, 6.66, 18.461], [4.329, 1.291, 18.611], [7.752, 9.369, 20.843], [6.002, 10.483, 21.133], [9.503, 9.04, 22.654], [6.003, 3.794, 22.658], [7.786, 1.535, 18.496], [4.25, 6.644, 20.644], [8.838, 9.795, 14.408], [6.004, 5.4, 18.972], [3.902, 2.683, 17.295], [2.523, 5.508, 18.977], [4.252, 4.117, 20.844], [4.252, 7.894, 22.231], [7.707, 0.204, 16.942], [4.278, 5.255, 17.027], [7.753, 2.647, 22.232], [6.081, 9.323, 17.226], [5.928, 3.992, 17.281], [4.252, 9.367, 20.844], [1.067, 2.954, 17.418], [2.541, 4.21, 16.738], [4.307, 6.793, 18.404], [9.504, 10.482, 21.131], [0.756, 9.368, 20.844], [2.503, 5.232, 21.131], [7.752, 4.119, 20.842], [6.071, 0.137, 18.979], [9.805, 3.498, 15.328], [4.878, 5.984, 14.144], [2.654, 8.022, 18.245], [5.29, 3.857, 12.515], [9.502, 1.35, 22.604], [0.751, 6.643, 20.647], [7.677, 5.28, 16.949], [7.719, 3.42, 14.663], [7.951, 8.147, 17.108], [4.522, 1.309, 15.231], [6.012, 2.613, 18.736], [0.994, 1.956, 14.728], [2.543, 0.54, 15.335], [2.539, 3.398, 15.002], [4.467, 8.056, 14.611], [7.84, 2.876, 16.922], [2.5, 8.311, 15.303]]}, "structure_after_r2SCAN": {"cell_angstrom": [10.5, 10.5, 28.0], "elements": "O O O O Si O O Si O O O Si O O Si O O Si O O O O O O O O O O Si O Si O Si O O Si O Si O O O O Si O Si O O Si O O Si Si Si O O Si O O O O O Si Si O Si Si O Si Si Si O O O O O O O O O O Hf Hf Hf Hf Hf O Hf O O Hf Hf O O O O O O O O Hf O O O Hf Hf O Hf O O Hf Hf O Hf O O Hf O O O O O O Hf O O Hf Hf Hf O O Hf Hf Hf O Hf O O O O O O O O O Sm O Sm O Sm O O Sm O O", "tags": "0100001010110000100011001011011001110111011010101010100011111110001101102121212122212111221212222211221212211112222121111221121121112222111112211111111111", "positions_angstrom": [[1.927, 1.31, 7.733], [4.445, 9.944, 14.764], [3.949, 4.829, 5.962], [0.362, 1.265, 5.612], [1.901, 1.433, 6.1], [4.692, 8.739, 5.478], [7.77, 7.288, 9.975], [2.369, 4.428, 6.092], [1.614, 1.62, 12.591], [0.579, 6.617, 7.536], [0.768, 6.352, 11.811], [5.102, 5.712, 12.635], [9.398, 4.539, 7.313], [5.057, 4.369, 8.163], [8.849, 8.543, 6.158], [2.846, 0.21, 5.586], [0.202, 8.974, 11.918], [0.757, 1.27, 8.85], [10.086, 7.746, 5.437], [2.122, 8.178, 5.957], [7.594, 1.984, 13.42], [8.807, 5.372, 11.528], [7.41, 8.107, 5.525], [7.438, 3.297, 8.538], [5.395, 2.701, 10.113], [5.612, 6.641, 6.772], [4.763, 7.875, 9.562], [2.324, 8.087, 10.565], [5.364, 5.053, 6.732], [0.352, 3.777, 11.935], [4.503, 2.874, 11.446], [6.166, 9.104, 7.596], [8.04, 3.655, 7.061], [3.002, 3.374, 11.2], [0.069, 5.013, 9.623], [8.925, 8.22, 9.333], [9.86, 1.13, 8.045], [10.005, 10.167, 11.051], [4.542, 1.334, 12.061], [1.002, 2.482, 9.879], [2.357, 2.89, 5.539], [9.286, 0.636, 12.132], [7.465, 6.068, 10.971], [6.804, 4.389, 6.251], [1.513, 2.702, 11.433], [1.598, 4.3, 7.548], [4.346, 9.106, 11.88], [5.981, 8.136, 6.288], [6.715, 10.331, 12.011], [1.528, 5.65, 5.337], [5.225, 10.439, 11.446], [9.491, 1.085, 6.458], [6.11, 3.836, 9.245], [8.904, 10.156, 6.006], [3.611, 9.394, 7.784], [0.962, 7.053, 6.019], [6.544, 6.405, 12.253], [-0.128, 7.65, 9.75], [8.794, 9.654, 10.061], [0.671, 0.076, 9.97], [6.538, 5.064, 10.144], [7.847, 0.454, 13.026], [3.869, 7.859, 10.903], [8.875, 8.168, 7.732], [4.966, 9.235, 8.675], [0.256, 5.11, 8.051], [3.985, 6.474, 11.717], [10.371, 5.129, 11.223], [3.306, 9.262, 6.185], [0.822, 7.77, 11.045], [5.18, 10.403, 9.798], [8.444, 2.309, 6.238], [1.228, 6.876, 22.241], [1.121, 0.759, 18.537], [1.224, 1.627, 22.244], [3.035, 10.673, 16.786], [4.726, 9.317, 22.3], [8.183, 3.033, 18.546], [2.973, 1.667, 20.29], [-0.836, 8.785, 16.992], [8.227, 5.505, 20.77], [2.976, 2.92, 21.874], [-0.523, 8.169, 21.872], [8.387, 4.467, 17.062], [6.475, 8.169, 21.871], [-0.962, 0.884, 16.368], [-0.256, 7.14, 18.125], [8.167, 0.417, 18.582], [6.475, 1.669, 20.289], [-0.524, 2.919, 21.872], [-0.715, 1.726, 18.207], [1.227, 9.317, 22.303], [4.004, 7.871, 16.411], [-0.522, 4.391, 20.484], [-0.528, 1.668, 20.288], [1.227, 4.068, 22.301], [8.225, 6.874, 22.242], [6.473, 6.919, 20.287], [-0.444, 5.892, 16.616], [0.997, 9.808, 16.414], [4.724, 6.876, 22.242], [8.226, 4.065, 22.295], [4.745, 8.28, 18.603], [1.229, 10.755, 20.775], [8.098, 9.941, 16.326], [4.726, 1.627, 22.244], [4.726, 5.506, 20.771], [4.521, 3.131, 15.173], [8.254, 6.094, 18.538], [6.303, 6.945, 18.12], [3.056, 1.592, 18.222], [6.476, 9.642, 20.484], [4.726, 10.756, 20.774], [8.227, 9.314, 22.295], [4.727, 4.067, 22.298], [6.502, 1.845, 18.156], [2.974, 6.917, 20.285], [8.117, 9.998, 14.298], [4.684, 5.663, 18.612], [2.567, 3.116, 17.093], [1.285, 5.808, 18.622], [2.976, 4.39, 20.484], [2.976, 8.168, 21.872], [6.4, 0.548, 16.554], [3.0, 5.61, 16.56], [6.477, 2.92, 21.872], [4.887, 9.624, 16.931], [4.581, 4.243, 16.873], [2.976, 9.64, 20.485], [-0.193, 3.433, 17.366], [1.231, 4.589, 16.477], [3.086, 7.06, 18.101], [8.228, 10.755, 20.772], [-0.52, 9.642, 20.485], [1.227, 5.505, 20.771], [6.476, 4.392, 20.483], [4.806, 0.442, 18.63], [8.688, 3.966, 15.156], [4.839, 5.91, 14.158], [1.487, 8.313, 17.929], [5.211, 4.061, 12.335], [8.226, 1.623, 22.244], [-0.525, 6.916, 20.287], [6.364, 5.569, 16.638], [6.596, 3.733, 14.46], [6.776, 8.497, 16.924], [3.184, 1.363, 14.556], [4.737, 2.906, 18.35], [-0.309, 2.295, 14.277], [1.149, 0.861, 15.139], [1.187, 3.803, 14.737], [3.505, 7.964, 14.359], [6.646, 3.208, 16.649], [1.539, 8.596, 15.05]]}, "notes_on_the_results": {"known_limit": "Where our DFT code holds a lanthanide's 4f shell in the core, it uses pslibrary's PAW files with an added f projector. That projector was set by agreement with VASP, so a repeat in VASP isn't wholly independent. "}, "run_times": ["melt and quench of 2 cells with the learned potential PET-MAD, 64 runs (154 atoms): 2,962 to 6,970 s each on 4 vCPUs (AMD EPYC).", "r²SCAN relaxation in our DFT code, 128 runs (154 atoms): 125 to 928 s each on 16 vCPUs (AMD EPYC, Intel Xeon).", "HSE06 single point in our DFT code, 4 runs (154 atoms): 391 to 704 s each on 16 vCPUs (AMD EPYC, Intel Xeon)."]}